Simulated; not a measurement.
{"material": "amorphous Fe₆₇B₂₇Ta₆", "nominal_atomic_percent": {"B": 27.0, "Fe": 67.0, "Ta": 6.0}, "how_its_cells_were_made": "The learned potential PET-OMat-S 1.0 cooled 4 melts of about 100 atoms (starting temperature 2500 to 2600 K) at 68 to 73 K/ps, with its pressure corrected to DFT's, to 45% of their starting temperature, and then to 300 K in a few ps. VASP, in r²SCAN at one k-point, with collinear spin from a ferromagnetic start, then relaxed each glass's atoms and volume at 0 K. So fast a quench leaves more disorder than a real glass has, and the composition may really crystallise or unmix.", "cell": "Number 4 of 4. One cell's values scatter about the glass's.", "atoms_in_the_cell": {"B": 28, "Fe": 69, "Ta": 6}, "structure": {"method": "A learned potential's quench, relaxed in r²SCAN by VASP.", "cubic_cell_side_angstrom": 10.201, "positions_angstrom": {"B": [[8.09, 9.09, 9.9], [9.55, 9.03, 3.88], [3.9, 7.74, 2.34], [1.23, 1.42, 4.22], [1.57, 8.26, 6.76], [0.74, 7.66, 0.68], [4.32, 0.62, 3.52], [3.82, 7.95, 9.68], [0.63, 3.95, 0.79], [4.15, 3.39, 8.62], [6.65, 1.5, 6.02], [8.27, 1.8, 3.09], [1.91, 0.0, 9.77], [6.97, 8.68, 1.23], [2.77, 4.46, 3.5], [7.76, 6.21, 6.36], [1.4, 10.11, 1.36], [3.05, 9.11, 5.96], [4.58, 5.39, 0.58], [5.74, 3.6, 3.85], [3.17, 2.45, 1.2], [6.24, 1.73, 0.03], [4.22, 6.17, 7.21], [8.54, 6.21, 1.76], [5.91, 8.69, 7.31], [0.91, 2.78, 7.73], [2.34, 5.26, 5.25], [3.41, 9.55, 9.07]], "Fe": [[1.26, 3.1, 2.7], [4.84, 3.42, 0.27], [2.44, 0.87, 2.75], [3.42, 7.12, 5.55], [9.08, 8.27, 1.66], [0.53, 1.19, 8.73], [7.46, 2.95, 4.66], [7.56, 9.23, 3.39], [6.25, 1.26, 3.67], [7.56, 0.5, 1.41], [1.31, 1.83, 0.63], [5.82, 6.87, 6.25], [3.63, 1.39, 9.53], [2.67, 4.52, 1.32], [4.0, 8.11, 7.65], [0.66, 4.9, 4.09], [5.15, 7.26, 3.94], [7.34, 3.4, 9.47], [9.55, 7.47, 9.38], [4.56, 0.29, 7.33], [10.02, 9.81, 0.17], [4.75, 5.22, 2.56], [1.99, 6.26, 7.31], [4.86, 1.19, 1.47], [7.42, 7.06, 0.02], [1.08, 7.15, 4.95], [3.21, 8.95, 3.81], [8.16, 1.08, 9.33], [0.46, 5.88, 1.89], [9.21, 2.39, 1.2], [8.97, 4.96, 0.32], [9.79, 2.63, 4.42], [5.34, 9.28, 2.39], [6.77, 5.41, 4.42], [2.86, 2.19, 7.32], [2.17, 3.54, 9.28], [4.41, 4.9, 4.86], [6.75, 5.06, 1.14], [6.92, 7.02, 2.53], [3.62, 4.33, 6.95], [7.55, 7.72, 7.99], [8.45, 0.52, 5.1], [5.19, 7.3, 0.84], [3.04, 0.81, 5.2], [4.02, 2.78, 3.11], [3.44, 5.83, 9.18], [10.03, 0.57, 2.78], [0.68, 1.45, 6.21], [2.64, 6.95, 0.95], [7.76, 8.34, 5.7], [2.67, 6.44, 3.34], [9.85, 3.36, 9.22], [8.88, 4.68, 5.58], [0.96, 5.66, 9.55], [8.72, 4.26, 2.83], [8.63, 5.2, 8.08], [7.19, 0.07, 7.35], [6.52, 4.16, 6.56], [9.84, 6.98, 6.92], [5.78, 2.2, 8.1], [4.84, 2.38, 5.5], [1.7, 8.12, 9.02], [0.99, 9.61, 5.01], [3.29, 9.34, 1.0], [1.11, 8.49, 2.62], [2.29, 3.1, 5.01], [0.79, 4.34, 6.6], [6.69, 2.91, 2.04], [2.12, 10.09, 7.5]], "Ta": [[5.76, 9.58, 9.59], [5.46, 9.54, 5.19], [9.01, 6.78, 4.02], [5.94, 5.55, 8.73], [9.61, 9.53, 7.51], [8.66, 2.44, 7.08]]}}, "density": {"method": "The volume that VASP's r²SCAN gave after the learned potential's quench.", "known_error": "Against 31 measured amorphous metals it was 3% high on average, and its root-mean-square error in a change was 9%.", "g_per_cm3": 8.2}}